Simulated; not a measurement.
{"formula": "PbGe(PO4)2", "space_group": "C2/m", "property": "band gap", "method": {"name": "HSE06, without phonons or spin–orbit coupling, but for the values that name the coupling", "program": "dft", "known_error": "In our tests on 56 compounds of Tl, Pb or Bi, HSE06 without spin–orbit coupling missed the measured gap by 0.5 eV on average, and was usually too wide."}, "notes": ["The change that spin–orbit coupling makes to the gap is from HSE06 made self-consistent with it.", "In our tests on 16 gaps under 4 eV, HSE06 with the coupling was 0.2 eV narrower than measured on average, and it can be 1 eV narrower in an ionic crystal.", "Coordinates of k are in the reciprocal axes of the conventional cell."], "caution": "The crystal's structure or ground state is in some doubt; see the notes after the results.", "structure": {"cell": {"a": 7.89, "b": 5.099, "c": 7.424, "beta": 94.01}, "sites": [["Pb", "2a", 0, 0, 0], ["Ge", "2c", 0, 0, 0.5], ["P", "4i", 0.3666, 0, 0.7049], ["O", "4i", 0.2303, 0, 0.5491], ["O", "4i", 0.3092, 0, 0.8946], ["O", "8j", 0.0198, 0.2529, 0.3163]], "relaxed_in": "r²SCAN", "starting_structure": "a calculated one, made by putting other elements into a structure from the Materials Project or the Crystallography Open Database and relaxing it with the learned potential PET-OMat"}, "values": {"band_gap_eV": 6.12, "gap_type": "indirect", "valence_top_at": "zone-boundary point k = (1, 0, 0)", "conduction_bottom_at": "zone-boundary point k = (0, 0, 0.5)", "least_direct_gap_eV": 6.21, "least_direct_gap_at": "zone-boundary point k = (0, 0, 0.5)", "band_gap_with_spin_orbit_eV": 5.5, "least_direct_gap_with_spin_orbit_eV": 5.59}, "ground_state": {"method": "r²SCAN", "program": "dft", "energy_above_hull_meV_per_atom": 5, "band_gap_eV": 4.99, "band_gap_with_spin_orbit_eV": 4.39, "magnetic_order": "none"}, "notes_on_the_results": {"notes": ["The remaining notes are on the crystal's structure and ground state.", "The crystal lies 5 meV per atom above another structure of this formula, one built by analogy with a form of CaGeP₂O₈, in space group C2/c."]}, "run_times": {"this_property": ["HSE06 single point with band energies, 2 runs (12 atoms): 10 s (30 k-points, bands at 1 k-point) and 12 s (32 k-points, bands at 3 k-points) on 16 vCPUs (Intel Xeon).", "HSE06+SOC single point with band energies (12 atoms, 30 k-points, bands at 1 k-point): 45 s on 16 vCPUs (Intel Xeon).", "Together these used 18 vCPU-minutes."]}}